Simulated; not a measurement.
{"material": "amorphous Hf₅₄Nb₂₄Zr₂₂ oxide", "family": "optical oxide films and glasses", "design": {"base": "Hf", "second": "Zr", "second_percent": 22, "third": "Nb", "third_percent": 24, "fourth": null, "fourth_percent": 0}, "nominal_atomic_percent": {"Hf": 17.31, "Nb": 7.69, "O": 67.95, "Zr": 7.05}, "method": "One cell of this glass, which learned potentials quenched from the melt and DFT then relaxed. One cell's values scatter about the glass's. Springs kept the hot anions from pairing. So fast a quench leaves more disorder than a real glass has, and the composition may really crystallise or unmix. VASP then calculated the cells in r²SCAN+rVV10 at one k-point, without spin. A learned potential proposes how the ions follow a strain or a field, and directions in which it slides are pinned. That can leave one cell's modulus a fifth too high. The moduli are Voigt's averages, an upper bound. Neighbours are counted within 1.32 times the cation's usual distance to its three nearest anions, and their means are over the cations. The mean bond length averages each kind of bond's median. The formation energy is from the elements' crystals and molecules, with no correction. The electrons' responses are plain r²SCAN's. The spectrum is of independent electrons on a finer mesh, with the empty bands raised by HSE06's shift. Tauc's line is fitted where α is 30,000 to 200,000 per cm, and no gap is given where it ends well below the cells' lowest transitions. The index is at 633 nm, from ε∞ in a finite field, with that spectrum's dispersion.", "check_against_measurements": {"summary": "Against measurements on dense films and bulk glasses of oxides and oxynitrides, this method's mean error, and its root-mean-square error in a change, were: density 1% low and 5% (45 cases); Young's modulus 18% low and 21% (29 cases); index 1% high and 3% (34 cases); dielectric constant κ 3% low and 37% (76 cases); Tauc gap 13% low and 23% (31 cases, and 1 with no value). Over amorphous materials of all sorts, they were 1% high and 2% for 50 bond lengths, and 1% high and 13% for 53 coordination numbers. No formation energy or thermal conductivity was compared.", "properties": {"density": {"bar": "met", "least_change_taken_as_resolved": "12%"}, "Young's modulus": {"bar": "missed, with an error in a change of 21% (23% among films), against a bar of 11% and 64% for predicting no change", "least_change_taken_as_resolved": "26%"}, "refractive index": {"bar": "missed, with an error in a change of 4.1% among films, against a bar of 3.5% and 19% for predicting no change", "least_change_taken_as_resolved": "7%"}, "dielectric constant κ": {"bar": "missed, with an error in a change of 37% (45% among films), against a bar of 15% and 90% for predicting no change", "least_change_taken_as_resolved": "57%"}, "Tauc gap": {"bar": "missed, with an error in a change of 23%, against a bar of 9% and 39% for predicting no change", "least_change_taken_as_resolved": "26%"}, "mean bond length": {"bar": "missed, with an error in a change of 2.7% among films, against a bar of 2% and 22% for predicting no change", "least_change_taken_as_resolved": "4%"}, "mean coordination number": {"bar": "missed, with an error in a change of 13% (15% among films), against a bar of 10% and 69% for predicting no change", "least_change_taken_as_resolved": "17%"}}}, "atoms_in_the_cell": {"Hf": 18, "Nb": 8, "O": 70, "Zr": 7}, "density_g_per_cm3": 7.68, "youngs_modulus_gpa": 127.967, "mean_coordination": 6.667, "mean_bond_length_angstrom": 2.106, "formation_energy_ev_per_atom": -3.488, "bulk_modulus_gpa": 103.424, "shear_modulus_gpa": 49.455, "failures": [], "structure_from_the_learned_potential": {"cubic_cell_side_angstrom": 10.785, "positions_angstrom": {"Hf": [[5.653, 1.707, 10.376], [0.461, 3.876, 1.989], [1.58, 1.995, 9.893], [1.809, 5.862, 3.946], [9.046, 1.955, 10.127], [3.34, 10.206, 8.341], [8.612, 6.215, 0.341], [6.862, 5.297, 5.506], [7.067, 10.521, 7.718], [5.049, 6.577, 1.839], [1.42, 7.718, 7.337], [4.025, 3.438, 4.185], [3.664, 3.748, 1.125], [9.512, 5.369, 8.194], [1.552, 6.17, 10.705], [4.159, 7.623, 5.438], [8.772, 8.165, 6.737], [9.5, 6.107, 3.359]], "Nb": [[7.287, 2.761, 7.51], [8.118, 9.206, 1.074], [5.044, 9.303, 0.071], [4.709, 4.489, 7.763], [1.281, 3.564, 6.825], [5.945, 7.055, 8.857], [4.414, 0.535, 3.496], [10.175, 9.165, 4.062]], "O": [[10.493, 0.903, 9.018], [3.533, 2.201, 10.529], [4.988, 6.546, 7.098], [4.015, 2.139, 2.505], [8.706, 7.861, 4.569], [7.833, 5.113, 3.793], [0.039, 4.717, 3.886], [0.688, 3.324, 8.648], [5.031, 4.691, 2.743], [4.946, 5.459, 9.33], [3.236, 9.995, 10.349], [6.892, 5.601, 1.297], [3.146, 8.902, 6.795], [6.432, 8.602, 2.077], [1.068, 0.216, 0.284], [4.625, 8.44, 9.051], [10.245, 7.321, 7.89], [0.896, 6.01, 1.889], [0.008, 4.906, 6.693], [2.987, 3.925, 7.756], [0.734, 1.909, 6.221], [6.767, 4.626, 7.501], [7.814, 6.24, 9.243], [4.834, 9.359, 4.65], [8.392, 6.19, 6.547], [6.934, 8.387, 7.718], [7.541, 2.202, 0.634], [10.045, 0.292, 4.581], [9.089, 9.788, 8.122], [3.541, 5.815, 0.726], [5.477, 2.862, 8.516], [7.87, 3.352, 5.767], [2.246, 6.78, 5.75], [8.691, 2.169, 3.065], [2.966, 10.331, 2.949], [5.232, 0.069, 8.777], [10.437, 2.45, 0.656], [8.878, 7.455, 1.941], [6.969, 9.74, 10.459], [8.591, 9.878, 2.932], [0.334, 7.444, 3.968], [0.374, 9.758, 2.544], [6.365, 0.253, 3.663], [5.193, 0.242, 0.954], [7.407, 1.282, 9.031], [2.415, 1.13, 8.31], [1.158, 9.543, 8.325], [1.052, 8.214, 0.131], [6.355, 1.309, 6.54], [3.632, 6.829, 3.572], [3.923, 8.369, 1.325], [9.281, 4.741, 1.681], [6.099, 7.097, 4.733], [9.121, 8.271, 10.51], [7.696, 9.877, 5.781], [8.743, 1.282, 6.803], [2.367, 4.165, 5.25], [6.25, 2.799, 3.85], [4.998, 4.383, 5.73], [5.931, 7.41, 10.771], [10.334, 5.657, 10.073], [2.521, 4.215, 2.822], [1.722, 3.972, 0.275], [3.908, 1.507, 4.96], [5.569, 3.447, 0.604], [0.85, 2.105, 2.853], [10.63, 9.116, 6.019], [2.028, 6.619, 8.803], [9.258, 10.756, 0.518], [8.74, 3.47, 8.769]], "Zr": [[10.212, 0.945, 2.374], [10.466, 0.34, 6.886], [7.71, 1.499, 4.716], [10.562, 9.656, 9.834], [2.122, 9.553, 1.275], [6.786, 9.003, 4.093], [7.071, 3.689, 2.179]]}}, "structure_relaxed_by_dft": {"cubic_cell_side_angstrom": 10.731, "positions_angstrom": {"Hf": [[5.577, 1.658, 10.331], [0.465, 3.866, 1.974], [1.47, 2.097, 9.808], [1.82, 5.847, 3.914], [8.932, 1.909, 10.124], [3.245, 10.234, 8.231], [8.556, 6.184, 0.347], [6.831, 5.288, 5.535], [7.06, 10.442, 7.694], [5.04, 6.566, 1.844], [1.393, 7.656, 7.274], [4.035, 3.393, 4.137], [3.644, 3.723, 1.085], [9.672, 5.231, 8.238], [1.587, 6.196, 10.681], [4.148, 7.605, 5.402], [8.772, 8.06, 6.746], [9.438, 6.056, 3.379]], "Nb": [[7.223, 2.753, 7.506], [8.047, 9.151, 1.093], [5.017, 9.232, 10.683], [4.612, 4.432, 7.712], [1.278, 3.629, 6.729], [5.976, 6.929, 8.78], [4.43, 0.507, 3.423], [10.146, 9.108, 4.056]], "O": [[10.414, 0.946, 8.992], [3.452, 2.164, 10.424], [5.002, 6.474, 7.005], [4.017, 2.122, 2.444], [8.678, 7.803, 4.571], [7.771, 5.067, 3.799], [0.058, 4.673, 3.877], [0.463, 3.517, 8.551], [5.017, 4.649, 2.715], [4.854, 5.418, 9.27], [3.167, 9.873, 10.184], [6.85, 5.579, 1.312], [3.114, 8.874, 6.744], [6.391, 8.544, 2.075], [1.083, 0.295, 0.281], [4.66, 8.331, 8.927], [10.201, 7.297, 7.974], [0.908, 5.994, 1.9], [0.207, 5.152, 6.62], [2.892, 3.805, 7.829], [0.557, 2.05, 6.123], [6.674, 4.62, 7.522], [7.837, 6.14, 9.186], [4.835, 9.337, 4.632], [8.433, 6.073, 6.537], [6.943, 8.309, 7.683], [7.448, 2.106, 0.701], [10.01, 0.269, 4.578], [9.068, 9.744, 8.099], [3.547, 5.796, 0.722], [5.396, 2.812, 8.456], [7.826, 3.342, 5.779], [2.284, 6.756, 5.703], [8.682, 2.159, 3.072], [2.971, 10.222, 2.96], [5.162, 0.039, 8.771], [10.388, 2.479, 0.605], [8.83, 7.418, 1.96], [6.924, 9.779, 10.407], [8.559, 9.819, 2.917], [0.341, 7.383, 3.974], [0.395, 9.705, 2.54], [6.377, 0.241, 3.634], [5.04, 0.199, 0.954], [7.324, 1.265, 9.006], [2.208, 1.172, 8.15], [1.136, 9.506, 8.261], [1.024, 8.213, 0.15], [6.317, 1.271, 6.524], [3.644, 6.806, 3.531], [3.906, 8.32, 1.24], [9.224, 4.713, 1.692], [6.082, 7.056, 4.695], [9.021, 8.226, 10.455], [7.683, 9.809, 5.773], [8.695, 1.257, 6.817], [2.413, 4.168, 5.231], [6.212, 2.752, 3.849], [4.98, 4.305, 5.719], [6.005, 7.387, 10.684], [10.336, 5.654, 10.116], [2.513, 4.187, 2.792], [1.709, 3.983, 0.231], [3.907, 1.474, 4.9], [5.538, 3.441, 0.538], [0.884, 2.088, 2.813], [10.615, 9.037, 6.012], [2.043, 6.603, 8.763], [9.22, 10.693, 0.521], [8.609, 3.458, 8.793]], "Zr": [[10.181, 0.931, 2.357], [10.48, 0.373, 6.888], [7.699, 1.479, 4.728], [10.485, 9.584, 9.776], [2.138, 9.571, 1.237], [6.783, 8.951, 4.094], [7.025, 3.666, 2.188]]}}, "run_times": ["melt and quench on the learned potential PET-MAD-S 1.6 (with VASP's single points, to correct its pressure), 6 runs (100 to 103 atoms): 4,907 to 10,257 s each on 4 vCPUs (AMD EPYC).", "r²SCAN+rVV10 relaxation in VASP, 6 runs (100 to 103 atoms): 386 to 966 s each on 16 vCPUs (AMD EPYC, Intel Xeon).", "r²SCAN response to a field in VASP, 4 runs (100 to 103 atoms): 1,249 to 2,523 s each on 16 vCPUs (AMD EPYC, Intel Xeon).", "r²SCAN+rVV10 force constants in VASP, 4 runs (100 to 103 atoms): 523 to 955 s each on 16 vCPUs (AMD EPYC, Intel Xeon).", "r²SCAN+rVV10 elastic constants in VASP, 6 runs (100 to 103 atoms): 761 to 2,018 s each on 16 vCPUs (AMD EPYC, Intel Xeon).", "HSE06 levels in VASP, 4 runs (100 to 103 atoms): 199 to 533 s each on 16 vCPUs (AMD EPYC, Intel Xeon).", "r²SCAN optical spectrum in VASP, 4 runs (100 to 103 atoms): 643 to 1,225 s each on 16 vCPUs (AMD EPYC)."]}